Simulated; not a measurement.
{"material": "amorphous SiO₂/largely crystalline HfO₂ with an oxide layer of 50% Gd and 50% Y", "family": "dipole layers between amorphous silica and largely crystalline hafnia", "design": {"dopant": "Y", "codopant": "Gd", "share": 50}, "added_cations_1e14_per_cm2": {"Gd": 3.63, "Y": 3.63}, "method": "Learned potentials made this structure. NEP89 quenched the two films, and PET-MAD relaxed them, and then, with every mass set to 25 u, melted the middle of the stack at 5000 K, held it at 3200 K for 4.5 ps, cooled it to 1400 K in 9 ps and then to 100 K, and relaxed it. r²SCAN in VASP at 420 eV (PAW, Γ point, dipole correction) then relaxed it for up to 12 steps, towards 0.12 eV/Å. Atoms tagged 0 stayed where the potentials put them, and those tagged 2 moved as one body. A threshold shift is the vacuum step of a blank, which is the same stack with a layer of HfO₂, less this stack's. The learned potential is poor for open 4f shells, so it melted Y in place of Gd, and only the DFT relaxation tells the two apart. There Gd is trivalent, with its 4f electrons held in the core, so their levels are left out of the gap. Our DFT code has no PAW file of Eu, Gd or Yb with 4f in the core, so VASP calculated these cells. The undoped ones are our DFT code's.", "check_against_measurements": "This method missed its check: for six elements, differences between mean shifts were 0.32 V off, where 0.25 was allowed and predicting no change gives 0.44. That supports a large change's direction, and not its size. The other quantities are unchecked. Measured with Gd alone, in other stacks: about −0.35 V from a cap of unknown dose, though +0.11 V without the gate's silicon overlayer (Caraveo-Frescas et al., Applied Physics Letters, 2012). Measured with Y alone, in other stacks: −0.14 V for 0.1 nm of its oxide, and −0.22 V for 0.7 nm (Zheng et al., IEEE Transactions on Electron Devices, 2022).", "limits": "There is no silicon channel, gate metal or fixed charge, and the layer was put at the interface by hand. The potentials have no explicit long-range electrostatics. PET-MAD's energies favour large dipoles more than r²SCAN's do, so it probably exaggerates differences between layers. The slab's free faces can set its gap. The melt's height is fixed by an assumed volume for each oxide, which the added thickness mostly repeats.", "note": "This is one small glass. Its step scatters from glass to glass by 0.6 to 1.2 V, depending on the layer, so only the mean of many is a prediction. A state's shares are of its weight inside VASP's PAW spheres, and another division would give other shares.", "zero_of_the_shifts": "The blank only adds HfO₂ to HfO₂, which should shift nothing, yet its vacuum step lies 0.26 ± 0.05 V from that of the stack with no layer, for an unknown cause. So the zero of these shifts is unsure by about that much, and those from the blank were mostly more negative than the measured ones.", "threshold_shift_of_all_cells_V": {"mean": -0.5, "standard_error": 0.072, "cells": 128, "mean_from_the_stack_with_no_layer": -0.236}, "r2SCAN": {"vacuum_step_hafnia_less_silica_eV": -1.495, "slab_gap_eV": 4.205, "highest_filled_state_shares": {"Si": 0.0, "O": 0.93, "Hf": 0.0, "Gd": 0.02, "Y": 0.04}, "lowest_empty_state_shares": {"Si": 0.0, "O": 0.15, "Hf": 0.83, "Gd": 0.01, "Y": 0.02}, "threshold_shift_V": -0.198, "largest_force_left_eV_per_angstrom": 0.101, "dopants": {"Gd": {"effective_coordination_number": 5.56, "oxygen_bond_angstrom": 2.306, "share_of_its_oxygens_on_Si": 0.88, "share_of_its_oxygens_on_Hf": 0.12}, "Y": {"effective_coordination_number": 4.53, "oxygen_bond_angstrom": 2.237, "share_of_its_oxygens_on_Si": 0.39, "share_of_its_oxygens_on_Hf": 0.56}}, "Si_O_Si_bridges": 39, "oxygens_on_one_Si": 18, "O_O_bonds": 0}, "structure_from_the_learned_potentials": {"cell_angstrom": [10.5, 10.5, 29.0], "elements": "Si O O O O O Si O O O O O Si Si O Si O O O Si O O O Si O Si Si Si O O Si Si O Si Si Si O O O Si Si O Si O O Si O O O O O Si O Si O O O O Si O Si O Si O O O O O O O O O O O O O O O Hf Hf O O O O O Hf Hf Hf Hf O O O O O O O Hf O Hf Hf O Hf O Hf Hf O O O O O Hf O O O O O O Hf O O O Hf O O Hf Hf O Hf O O Hf O Hf Hf O Hf O O O O O O Hf Hf O O Gd Gd O O O Y Gd Y Y Gd O O O O O Y O O", "tags": "11011111001111111000010010000111011000100000100000101010101000101110011111122212122121211121221121222221222111211212211212111112221221221112221111111111111111111111", "positions_angstrom": [[10.196, 0.706, 11.339], [10.48, 1.522, 12.729], [5.498, 1.942, 7.632], [8.626, 8.376, 13.351], [8.742, 0.07, 11.637], [3.622, 7.831, 9.871], [2.506, 6.75, 9.276], [9.634, 5.865, 13.86], [8.62, 5.064, 6.533], [3.021, 6.167, 7.839], [2.748, 1.316, 12.093], [6.829, 4.417, 11.461], [5.234, 7.759, 10.31], [5.483, 4.242, 12.383], [4.939, 0.19, 11.494], [5.886, 5.704, 14.878], [5.912, 6.326, 10.085], [2.45, 4.68, 5.63], [6.457, 4.384, 7.862], [3.416, 8.642, 6.094], [3.221, 0.674, 7.272], [8.179, 5.652, 9.171], [1.993, 8.897, 6.89], [6.089, 3.212, 6.81], [6.992, 6.502, 13.971], [8.752, 9.887, 7.155], [2.376, 6.126, 6.324], [6.188, 8.374, 7.645], [5.011, 3.895, 5.807], [3.831, 1.75, 9.746], [2.752, 5.657, 12.027], [4.147, 1.569, 11.342], [9.232, 0.253, 5.855], [7.334, 5.695, 10.574], [10.316, 5.077, 15.15], [0.744, 7.982, 7.416], [3.233, 3.182, 7.625], [9.786, 8.64, 7.327], [1.132, 7.574, 8.954], [7.53, 5.58, 7.649], [8.826, 3.444, 6.434], [0.48, 1.343, 7.473], [0.002, 1.269, 5.913], [3.533, 9.895, 5.063], [2.302, 5.659, 10.432], [3.462, 3.5, 6.026], [7.404, 2.807, 5.963], [4.726, 8.61, 7.027], [8.807, 0.345, 8.474], [3.287, 2.171, 5.119], [4.46, 6.42, 15.033], [3.953, 1.818, 8.174], [0.76, 9.925, 11.51], [2.821, 0.724, 5.666], [6.557, 5.469, 16.332], [9.991, 2.781, 5.506], [4.937, 2.783, 12.018], [9.069, 2.975, 7.976], [8.402, 6.784, 13.23], [6.768, 6.92, 7.227], [9.789, 1.638, 8.533], [0.836, 6.633, 6.486], [2.502, 10.483, 15.339], [7.237, 9.408, 6.981], [5.283, 8.269, 11.806], [10.345, 1.688, 10.043], [2.009, 4.511, 12.856], [3.229, 7.18, 5.413], [1.272, 0.677, 5.152], [8.249, 6.53, 11.618], [5.752, 4.27, 14.007], [6.061, 8.685, 9.232], [9.287, 5.561, 16.366], [0.901, 5.463, 19.557], [9.056, 0.344, 18.353], [10.081, 5.416, 23.887], [2.024, 5.422, 23.927], [7.592, 3.674, 22.119], [2.432, 1.916, 18.706], [0.876, 0.166, 23.507], [6.428, 0.263, 18.028], [10.118, 3.666, 21.93], [2.025, 8.916, 23.927], [8.417, 8.905, 16.531], [4.826, 5.428, 23.868], [10.408, 0.206, 19.867], [3.456, 8.921, 22.392], [10.303, 3.713, 19.807], [9.823, 7.552, 16.479], [3.673, 8.949, 20.235], [4.827, 1.927, 23.87], [0.966, 8.928, 19.995], [10.118, 7.168, 21.931], [4.867, 7.173, 21.91], [1.015, 1.976, 20.162], [6.167, 1.846, 20.061], [8.709, 5.424, 22.415], [6.158, 5.71, 19.314], [8.708, 1.924, 22.414], [0.876, 7.169, 23.509], [7.594, 7.176, 22.119], [6.117, 0.176, 23.502], [4.826, 8.925, 23.866], [2.368, 9.024, 18.472], [0.878, 3.668, 23.509], [2.338, 0.168, 22.109], [4.866, 3.671, 21.914], [8.963, 3.593, 18.276], [8.589, 7.122, 18.373], [3.428, 7.216, 18.255], [6.118, 3.675, 23.502], [8.998, 5.382, 20.294], [6.113, 8.718, 19.481], [7.266, 5.426, 23.932], [3.712, 1.978, 20.286], [2.34, 3.671, 22.112], [10.081, 8.924, 23.886], [7.817, 9.17, 18.408], [6.396, 3.504, 18.209], [2.028, 1.917, 23.926], [2.65, 9.228, 16.386], [6.118, 7.176, 23.499], [3.624, 3.576, 18.235], [0.703, 7.618, 17.913], [4.783, 7.107, 19.78], [7.613, 5.188, 17.948], [3.673, 0.236, 18.378], [3.457, 1.92, 22.395], [7.268, 1.927, 23.937], [7.59, 0.177, 22.12], [5.013, 3.7, 19.724], [7.266, 8.927, 23.932], [3.456, 5.423, 22.394], [5.099, 0.103, 19.757], [2.338, 7.171, 22.107], [8.708, 8.926, 22.413], [8.926, 8.983, 20.193], [1.013, 3.242, 17.913], [8.959, 1.962, 20.294], [4.865, 0.174, 21.913], [10.086, 1.918, 23.883], [10.116, 0.164, 21.928], [10.163, 7.136, 19.79], [7.635, 1.944, 18.64], [0.008, 3.489, 15.008], [2.507, 7.179, 12.599], [6.852, 9.799, 12.408], [10.319, 9.748, 13.607], [2.567, 9.599, 13.929], [0.404, 8.239, 15.008], [6.564, 0.168, 14.261], [5.947, 1.209, 15.836], [3.001, 9.395, 11.832], [10.091, 1.958, 16.59], [1.637, 2.533, 13.567], [2.555, 7.428, 14.818], [0.989, 0.716, 15.221], [1.241, 5.736, 15.715], [3.766, 5.361, 20.281], [3.577, 1.181, 15.445], [7.929, 1.918, 16.514], [2.229, 5.296, 17.88], [1.155, 0.339, 18.164], [4.365, 5.356, 12.044]]}, "structure_after_r2SCAN": {"cell_angstrom": [10.5, 10.5, 29.0], "elements": "Si O O O O O Si O O O O O Si Si O Si O O O Si O O O Si O Si Si Si O O Si Si O Si Si Si O O O Si Si O Si O O Si O O O O O Si O Si O O O O Si O Si O Si O O O O O O O O O O O O O O O Hf Hf O O O O O Hf Hf Hf Hf O O O O O O O Hf O Hf Hf O Hf O Hf Hf O O O O O Hf O O O O O O Hf O O O Hf O O Hf Hf O Hf O O Hf O Hf Hf O Hf O O O O O O Hf Hf O O Gd Gd O O O Y Gd Y Y Gd O O O O O Y O O", "tags": "11011111001111111000010010000111011000100000100000101010101000101110011111122212122121211121221121222221222111211212211212111112221221221112221111111111111111111111", "positions_angstrom": [[10.179, 0.773, 11.324], [10.497, 1.572, 12.705], [5.498, 1.942, 7.632], [8.536, 8.404, 13.349], [8.727, 0.134, 11.643], [3.62, 7.809, 9.854], [2.499, 6.731, 9.275], [9.599, 5.912, 13.816], [8.62, 5.064, 6.533], [3.021, 6.167, 7.839], [2.724, 1.402, 12.086], [6.841, 4.426, 11.479], [5.228, 7.731, 10.301], [5.497, 4.207, 12.391], [4.843, 0.151, 11.43], [5.859, 5.714, 14.854], [5.884, 6.288, 10.058], [2.45, 4.68, 5.63], [6.457, 4.384, 7.862], [3.416, 8.642, 6.094], [3.221, 0.674, 7.272], [8.175, 5.645, 9.167], [1.993, 8.897, 6.89], [6.089, 3.212, 6.81], [6.955, 6.47, 13.91], [8.752, 9.887, 7.155], [2.376, 6.126, 6.324], [6.188, 8.374, 7.645], [5.011, 3.895, 5.807], [3.835, 1.782, 9.744], [2.75, 5.653, 12.032], [4.128, 1.581, 11.336], [9.232, 0.253, 5.855], [7.32, 5.692, 10.56], [10.276, 5.142, 15.123], [0.744, 7.982, 7.416], [3.233, 3.182, 7.625], [9.786, 8.64, 7.327], [1.131, 7.566, 8.956], [7.53, 5.58, 7.649], [8.826, 3.444, 6.434], [0.48, 1.343, 7.473], [0.002, 1.269, 5.913], [3.533, 9.895, 5.063], [2.306, 5.643, 10.435], [3.462, 3.5, 6.026], [7.404, 2.807, 5.963], [4.726, 8.61, 7.027], [8.807, 0.345, 8.474], [3.287, 2.171, 5.119], [4.431, 6.419, 14.98], [3.953, 1.818, 8.174], [0.726, 9.975, 11.418], [2.821, 0.724, 5.666], [6.53, 5.569, 16.314], [9.991, 2.781, 5.506], [5.024, 2.716, 12.03], [9.069, 2.975, 7.976], [8.358, 6.809, 13.186], [6.768, 6.92, 7.227], [9.789, 1.638, 8.533], [0.836, 6.633, 6.486], [2.315, 10.561, 15.267], [7.237, 9.408, 6.981], [5.289, 8.222, 11.8], [10.334, 1.745, 10.033], [1.979, 4.548, 12.888], [3.229, 7.18, 5.413], [1.272, 0.677, 5.152], [8.223, 6.572, 11.576], [5.735, 4.239, 14.03], [6.06, 8.667, 9.236], [9.253, 5.648, 16.337], [0.656, 5.59, 19.474], [8.843, 0.476, 18.23], [9.848, 5.543, 23.728], [1.791, 5.549, 23.767], [7.359, 3.801, 21.959], [2.222, 2.027, 18.602], [0.643, 0.294, 23.347], [6.219, 0.392, 17.908], [9.885, 3.793, 21.77], [1.792, 9.042, 23.767], [8.259, 9.054, 16.413], [4.592, 5.555, 23.708], [10.186, 0.319, 19.74], [3.223, 9.048, 22.232], [10.108, 3.814, 19.673], [9.618, 7.661, 16.382], [3.454, 9.07, 20.095], [4.594, 2.054, 23.71], [0.742, 9.045, 19.892], [9.885, 7.295, 21.771], [4.634, 7.3, 21.75], [0.79, 2.083, 20.048], [5.931, 1.951, 19.922], [8.476, 5.551, 22.255], [5.942, 5.837, 19.239], [8.475, 2.051, 22.254], [0.643, 7.296, 23.349], [7.361, 7.303, 21.959], [5.884, 0.303, 23.342], [4.593, 9.052, 23.706], [2.155, 9.14, 18.374], [0.644, 3.794, 23.349], [2.105, 0.295, 21.949], [4.633, 3.798, 21.754], [8.791, 3.655, 18.141], [8.387, 7.272, 18.255], [3.235, 7.354, 18.111], [5.885, 3.802, 23.342], [8.731, 5.483, 20.096], [5.886, 8.835, 19.314], [7.033, 5.553, 23.772], [3.486, 2.108, 20.162], [2.107, 3.798, 21.952], [9.848, 9.051, 23.726], [7.603, 9.31, 18.259], [6.243, 3.665, 18.172], [1.794, 2.044, 23.766], [2.529, 9.338, 16.323], [5.885, 7.302, 23.339], [3.464, 3.644, 18.1], [0.494, 7.747, 17.82], [4.581, 7.237, 19.636], [7.502, 5.307, 17.98], [3.461, 0.368, 18.258], [3.224, 2.047, 22.235], [7.035, 2.054, 23.777], [7.357, 0.304, 21.96], [4.806, 3.825, 19.598], [7.032, 9.054, 23.772], [3.223, 5.55, 22.234], [4.883, 0.218, 19.611], [2.104, 7.298, 21.947], [8.475, 9.053, 22.253], [8.699, 9.122, 20.047], [0.833, 3.373, 17.85], [8.728, 2.083, 20.163], [4.632, 0.301, 21.753], [9.852, 2.045, 23.723], [9.883, 0.291, 21.768], [9.959, 7.276, 19.65], [7.41, 2.058, 18.522], [-0.09, 3.547, 14.96], [2.518, 7.186, 12.582], [6.791, 9.828, 12.361], [10.282, 9.773, 13.554], [2.348, 9.663, 13.865], [0.312, 8.229, 14.982], [6.32, 0.223, 14.188], [5.751, 1.398, 15.669], [2.914, 9.407, 11.758], [9.872, 2.067, 16.51], [1.629, 2.578, 13.606], [2.52, 7.453, 14.826], [0.793, 0.748, 15.219], [1.231, 5.727, 15.674], [3.519, 5.485, 20.105], [3.332, 1.323, 15.274], [7.706, 2.042, 16.397], [2.084, 5.394, 17.862], [0.956, 0.441, 18.08], [4.35, 5.283, 12.038]]}, "run_times": ["melt and quench of 2 cells with the learned potential PET-MAD, 64 runs (164 atoms): 1,919 to 4,267 s each on 4 vCPUs (AMD EPYC, Intel Xeon).", "r²SCAN relaxation in VASP, 128 runs (164 atoms): 941 to 3,904 s each on 16 vCPUs (AMD EPYC, Intel Xeon).", "HSE06 single point in VASP, 4 runs (164 atoms): 1,253 to 2,311 s each on 16 vCPUs (AMD EPYC, Intel Xeon)."]}